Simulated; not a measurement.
{"formula": "RbCuIrBr6", "space_group": "C2", "property": "Mössbauer parameters", "of": {"nucleus": "193Ir"}, "method": {"name": "r²SCAN+rVV10", "program": "dft", "known_error": "These runs use the DFT code's usual PAW data, as the ground state did."}, "notes": ["The hyperfine field rests on the calculated magnetic order, leaves out its orbital and dipolar parts, which can be as large, and isn't given as a value. It has hardly been tested at this nucleus, and may be several times off.", "Spin–orbit coupling is left out, which can move the gradients at and beside Ir. In our tests it moved some heavy elements' by next to nothing, and Bi's in Bi₂Se₃ by over half.", "The gradients are those of the magnetic state, whose order, uneven filling of the orbitals or slight distortion can give a site a gradient or an asymmetry that the structure's symmetry forbids.", "The remaining notes are on the crystal's structure and ground state.", "r²SCAN binds monovalent Cu in halides too weakly against divalent Cu and the metal, by 0.3 to 0.5 eV for each Cu atom in our tests against measurement. So it makes the real CuCl, CuBr and CuI unstable, and halides with less Cu too stable.", "Without a U, the gap in r²SCAN+rVV10 of a compound with moments on an open d shell can be several times too narrow.", "r²SCAN+rVV10 can choose the wrong magnetic order, or give one to a crystal that really has none."], "caution": "The crystal's structure or ground state is in some doubt; see the notes after the results.", "structure": {"cell": {"a": 6.455, "b": 11.427, "c": 7.662, "beta": 90.56}, "sites": [["Rb", "2a", 0, 0, 0], ["Cu", "2b", 0, 0.3384, 0.5], ["Ir", "2b", 0, 0.6764, 0.5], ["Br", "4c", 0.1453, 0.5192, 0.3175], ["Br", "4c", 0.1824, 0.8282, 0.3254], ["Br", "4c", 0.1926, 0.1877, 0.2999]], "relaxed_in": "r²SCAN+rVV10", "starting_structure": "a calculated one from the Alexandria database"}, "values": {"sites": {"Ir": {"isomer_shift_mm_per_s": -1.8, "quadrupole_splitting_mm_per_s": -0.59, "Vzz_1e21_V_per_m2": -3.77, "asymmetry": 0.22, "Vzz_axis": "at 78° to its shortest bond (to Br)", "contact_hyperfine_field_T": null}}}, "ground_state": {"method": "r²SCAN+rVV10", "program": "dft", "energy_above_hull_meV_per_atom": 66, "magnetic_order": "ferromagnetic", "kind_of_order_is_decided_in_this_method": false}, "notes_on_the_results": {"notes": ["The parameters are for atoms at rest. Velocities are for the γ ray of 73 keV. The splitting has the sign of eQVzz, for the ground level's tabulated quadrupole moment Q of +751 mb (Stone, IAEA, INDC(NDS)-0833, 2021).", "At Ir the calculation gives a contact hyperfine field of −6.5 T, counted as positive along the crystal's net spin moment.", "By Löwdin's projections in the DFT code, Ir's d orbitals hold 7.76 electrons, and dxy + dx²−y² − (dxz + dyz)/2 − dz² is −0.06, with z along the axis of Vzz. These counts move charge from anions to cations, so they compare only between sites with like neighbours, and to about 0.03 electron. A positive imbalance makes Vzz more positive, but uneven p orbitals, which aren't counted, often outweigh it.", "The isomer shift is against Ir metal, from the density at the nucleus by a straight line that is fitted to the measured shifts of 7 sites. So few sites make the known error itself unsure, and five of them are complex ions, which we calculated in salts of our own choice.", "The remaining notes are on the crystal's structure and ground state.", "The crystal's relaxation began in space group P312 with 9 atoms in the primitive cell, and didn't keep that symmetry.", "The magnetic order is undecided, since the lowest states are too close to rank with confidence."]}, "run_times": {"this_property": ["r²SCAN+rVV10 single point with electric field gradients (9 atoms, 144 k-points, spin-polarised): 2.0 min on 4 vCPUs (Intel Xeon).", "r²SCAN+rVV10 single point (9 atoms, 144 k-points, spin-polarised): 35 s on 16 vCPUs (Intel Xeon).", "Together these used 17 vCPU-minutes."]}}